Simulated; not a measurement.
{"step": "Al(acac)* → Al* + acac*", "abbreviations": {"acac": "acetylacetonate, C5H7O2"}, "face": "Ru(10-11)", "about": "Part of a network of reactions for the thermal atomic layer deposition of Ru on itself. The slab was cut from the crystal at rev-vdW-DF2's lattice (a = 2.711, c = 4.276 Å), and is 6.5 Å thick, with its lowest 50% of atoms held. In rev-vdW-DF2 its surface energy is 10% above that of the lowest face that was tried, (0001). In rev-vdW-DF2's tests of this slab with Cl, CO and an adatom, a finer k-mesh than the energies' moved an energy of adsorption by up to 0.02 eV (1.0%), a wider cell (where the site was the same) by 0.008 eV (0.4%), and more held layers by 0.09 eV (4.8%), where the percentages are of those energies' mean size.", "method": "Plane-wave PAW DFT in our DFT code. rev-vdW-DF2 made the structures and vibrations, from starts that learned potentials proposed, and r²SCAN+rVV10, optB88-vdW and RPBE are single points on those structures. optB88-vdW is close kin to rev-vdW-DF2, so their agreement shows little, and RPBE has no dispersion, so it binds large fragments too weakly. A star marks what is adsorbed. Each fragment is alone in its cell on a clean face, where a film that grows is crowded and rough. Energies are electronic, with no zero-point energy unless they say so. The slab is Ru56, with its lowest 28 atoms held, in a cell of 0.93 nm² by 22.5 Å, with a dipole correction. Its k-mesh is 2×2 shifted for structures and 3×3 for energies, which are extrapolated from a Gaussian smearing of 0.2 eV. Each energy had a search for lower electronic states. rev-vdW-DF2's also tested for a magnet, and the other methods have spin only where it found one. Wavenumbers are with the slab held still, so by the reduced mass the stretch of a bond to one of its atoms is too low, by up to about half where that atom is much the lighter. Reactants and products are each at their lowest found, and apart, from runs that aren't among those timed here. Atoms count as bonded within 1.22 times the sum of their covalent radii plus 0.1 Å, and hollows of different stacking aren't told apart.", "search": "The learned potential PET-MAD began 32 scans, and refined the lowest, which it also tried at 24 other places. Another learned potential climbed from 32 copies of the lowest tops. DFT tried 3 of the lowest paths, and a lower one may exist. Moves between sites and conformers are taken to be faster than the step. One calculator jumped between all these structures, which is the likely cause of any warning on its trajectory's energy.", "known_errors": ["Against 15 barriers of small molecules on Ru, Rh, Ir and NiAl, derived from measurements (three are those of functionals that match molecular beams, one of them RPBE), the mean absolute error was 0.41 eV (46% of the mean size) in rev-vdW-DF2, 0.50 (55%) in r²SCAN+rVV10, 0.35 (39%) in optB88-vdW and 0.16 (18%) in RPBE. On average rev-vdW-DF2 put the 7 from the gas 0.56 eV (77%) too low, the 5 splittings on the surface 0.29 eV (31%) too low and the 3 recombinations 0.28 eV (22%) too high. In rev-vdW-DF2, 29 differences between them of over 0.2 eV (0.87 on average) were 58% off, and 86% had the right sign. So rev-vdW-DF2 missed our pass mark (0.2 eV and 25%, with differences under 50% off and 85% right in sign). RPBE met it. Trends between faces are barely tested. No measured case had a halogen, a precursor or a large ligand, or was on Mo or a silicide.", "In all 26 whole reactions that were checked against tabulated enthalpies (of metal halides, carbonyls and RuO₄), all four methods put the way from the gaseous precursor to the film too far uphill, by a mean 1.6 to 1.9 eV a molecule (47% to 57% of the mean size). Their spread doesn't show this error, and how it's shared among the steps is unknown.", "A random 162 steps were searched again on PET-MAD alone, about three times as hard and from another seed. In rev-vdW-DF2 its top was over 0.1 eV lower (about 14% of a typical barrier) in 24, and that much higher in 11. Only 10 of the lower ones were converged saddles that lead to the products, and those were at most 0.5 eV lower.", "As a test of the program alone, VASP made r²SCAN+rVV10 single points on the same structures for 1099 steps of smaller fragments without spin. Its barriers differed from our DFT code's by a mean 0.004 eV (0.6% of their mean size), and by at most 0.03."], "outcome": "The top is a saddle that was converged on DFT's forces, with a negative curvature along its mode. DFT relaxations from its two sides gave the structures before and after it. Those could stop at 0.05 eV/Å, so either may be a shelf and no true minimum.", "top_above_the_reactants_eV": {"rev-vdW-DF2": 1.35, "r²SCAN+rVV10": 1.46, "optB88-vdW": 1.45, "RPBE": 1.5, "range": "0.15 eV, 10% of their mean size (0.11 eV without RPBE)"}, "reaction_energy_eV": {"rev-vdW-DF2": 0.12, "r²SCAN+rVV10": 0.06, "optB88-vdW": 0.31, "RPBE": 0.31, "range": "0.25 eV, 125% of their mean size (0.25 eV without RPBE)", "signs": "agree"}, "rates": {"about": "By transition-state theory, at kT/h over the highest in free energy of the top and the two sides, with no tunnelling, diffusion or count of equivalent paths. Where two fragments meet, a constant is per site, and is to be multiplied by both coverages. The adsorbate's atoms vibrate harmonically on a rigid slab, with imaginary modes and those under 50 cm⁻¹ raised to that, which understates the entropy of what is loosely bound.", "°C": [200, 300, 400], "forward": {"rev-vdW-DF2_zero_point_change_to_the_top_eV": -0.06, "rev-vdW-DF2_prefactor_over_the_top_at_300_°C_per_s": "1.3e+13", "log10_rate_constant_per_s": {"rev-vdW-DF2": [-0.7, 1.8, 3.5], "r²SCAN+rVV10": [-1.9, 0.8, 2.7], "optB88-vdW": [-1.7, 0.9, 2.8], "RPBE": [-2.2, 0.5, 2.4], "range": [1.5, 1.3, 1.1], "range_without_RPBE": [1.2, 1.0, 0.8]}}, "backward": {"rev-vdW-DF2_zero_point_change_to_the_top_eV": -0.01, "rev-vdW-DF2_prefactor_over_the_top_at_300_°C_per_s": "2.4e+13", "log10_rate_constant_per_s": {"rev-vdW-DF2": [0.3, 2.6, 4.3], "r²SCAN+rVV10": [-1.6, 1.1, 3.0], "optB88-vdW": [1.4, 3.5, 5.0], "RPBE": [0.9, 3.1, 4.7], "range": [3.0, 2.4, 2.0], "range_without_RPBE": [3.0, 2.4, 2.0]}}}, "in_rev-vdW-DF2": {"apart": {"Al(acac)*": "Al to 3 Ru; C to 1 Ru (×2); O to 1 Ru (×2); C to 2 Ru", "Al*": "Al to 4 Ru", "acac*": "C to 1 Ru (×3); H to 1 Ru; C to 2 Ru; O to 2 Ru (×2)"}, "along_the_path": {"before": {"eV_against_the_top_on_the_structures_mesh": -0.71, "parting_Al1–O7_Å": 1.82, "bonded": "Al to 3 Ru; C to 1 Ru (×3); O to 1 Ru"}, "top": {"eV_against_the_top_on_the_structures_mesh": 0.0, "parting_Al1–O7_Å": 3.23, "bonded": "Al to 4 Ru; C to 1 Ru (×2); O to 2 Ru; C to 2 Ru; O to 1 Ru"}, "after": {"eV_against_the_top_on_the_structures_mesh": -0.03, "parting_Al1–O7_Å": 3.8, "bonded": "Al to 3 Ru; C to 1 Ru (×2); O to 2 Ru; C to 2 Ru; O to 1 Ru"}}, "at_the_top": {"bonds_to_the_slab_Å": {"Al1–Ru(s)": [2.41, 2.45, 3.01, 3.04], "C6–Ru(s)": [2.3], "O7–Ru(s)": [2.06, 2.24], "C8–Ru(s)": [2.31, 2.5], "C10–Ru(s)": [2.17], "O15–Ru(s)": [2.02]}, "own_bonds_Å": {"C2–C6": 1.52, "C6–O7": 1.38, "C6–C8": 1.45, "C8–C10": 1.47, "C10–C11": 1.52, "C10–O15": 1.36}, "bader_charge_e": -0.15, "bader_charges_e": {"Al1": 0.96, "C2": 0.03, "C6": 0.43, "O7": -1.02, "C8": -0.16, "C10": 0.49, "C11": -0.0, "O15": -1.01}, "work_function_eV": {"clean": 5.2, "with_it": 4.22}, "d_band_centre_of_the_bonded_atoms_when_clean_eV": -1.38, "largest_move_of_a_slab_atom_Å": 0.13, "wavenumbers_cm-1": "45i 83 105 127 168 182 186 206 213 255 289 295 318 358 380 406 453 502 556 620 770 816 860 928 975 986 993 1062 1128 1183 1234 1339 1345 1355 1368 1414 1418 1448 2662 2907 2917 2991 3020 3025 3030", "structure_Å": "Al1 0.00 0.00 1.83; C2 -3.62 -3.63 3.04; H3 -3.11 -3.38 3.98; H4 -4.09 -4.62 3.15; H5 -4.41 -2.89 2.85; C6 -2.61 -3.63 1.91; O7 -2.17 -2.37 1.57; C8 -1.67 -4.73 1.86; H9 -2.06 -5.65 2.31; C10 -0.20 -4.70 1.84; C11 0.51 -5.83 2.57; H12 1.53 -6.04 2.15; H13 -0.08 -6.75 2.61; H14 0.73 -5.48 3.60; O15 0.51 -3.54 1.88; Ru(s) -0.86 -2.07 -0.22; Ru(s) -0.90 0.67 -0.30; Ru(s) 1.48 -0.72 0.02; Ru(s) 1.37 1.97 0.01; Ru(s) -3.47 -4.80 0.12; Ru(s) -3.54 -2.06 0.06; Ru(s) -0.75 -4.87 -0.25; Ru(s) 1.45 -3.42 0.09"}}, "run_times": ["a search for a fragment's poses with the learned potential PET-MAD (71 atoms): 827 s on 16 vCPUs (Intel Xeon).", "a search for a step's saddles with the learned potential PET-MAD (71 atoms): 1,897 s on 16 vCPUs (AMD EPYC).", "rev-vdW-DF2 search for a saddle and its ends in our DFT code, with the learned potential PET-MAD choosing the steps (71 atoms): 1,724 s on 16 vCPUs (Intel Xeon).", "rev-vdW-DF2 relaxation of a slab in our DFT code (56 atoms): 27 s on 16 vCPUs (AMD EPYC).", "rev-vdW-DF2 single point on a slab in our DFT code, with a search for lower electronic states, 3 runs (56 to 71 atoms): 19 to 524 s each on 16 vCPUs (AMD EPYC, Intel Xeon).", "r²SCAN+rVV10 single point on a slab in our DFT code, with a search for lower electronic states, 2 runs (56 to 71 atoms): 134 to 184 s each on 16 vCPUs (AMD EPYC).", "optB88-vdW single point on a slab in our DFT code, with a search for lower electronic states, 2 runs (56 to 71 atoms): 45 to 55 s each on 16 vCPUs (AMD EPYC).", "RPBE single point on a slab in our DFT code, with a search for lower electronic states, 2 runs (56 to 71 atoms): 65 s each on 16 vCPUs (Intel Xeon).", "searches for saddles and their ends with a learned potential, and not DFT (71 atoms): 35 s on one shared H100.", "rev-vdW-DF2 force constants of an adsorbate by finite differences in our DFT code, 3 runs (71 atoms): 514 to 753 s each on 16 vCPUs (AMD EPYC, Intel Xeon)."]}